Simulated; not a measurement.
{"formula": "La3Pd4Al2", "space_group": "C2/m", "property": "orbital make-up of the electronic states", "method": {"name": "r²SCAN, with Löwdin's projections of the states", "program": "our DFT code", "known_error": "In our tests on 61 crystals, our DFT code and VASP agreed within 0.05 eV on a centre and 1 point on a share nine times in ten, but another choice of orbitals often changes a share by 10 to 60% of itself, and typically moves a centre by 0.1 eV, or by 0.3 for an early metal's d and 0.7 for a metal's p."}, "notes": ["Our DFT code projects the states on free atoms' orbitals, made orthogonal by Löwdin's method, and our own script averages over energy, so counts and shares are approximate.", "A shell's centre is the mean energy of the middle 80% of its filled states, over all its element's atoms, and its marks are the means around their 10% and 90% points. Its count includes its share of the bonds, so a formally empty shell has one too.", "Energies are from the Fermi level, and states are counted down to −12 eV, or −17 for La 5d and Al 3p. A shell may have gaps between its marks, so its centre is a mean and needn't be a level. Weight in a distant band can pull a mark far out, and the centre too.", "Densities of states are of both spins, and are converged to about 5%, except beside narrow peaks and in dips. Those at the Fermi level are averaged over about 0.1 eV, so beside a steep edge they take in its tail.", "The rest of the states lies in shells that aren't named, such as most elements' outer s, or in no orbital, as between the atoms. Most metals' empty p shells aren't projected on, so their neighbours' counts and shares take in part of that weight.", "The d shell of La is wide enough to take in part of the neighbours' states, so its weight in the filled states and at the Fermi level can be too high.", "The f shell of La is empty in the free atom, so its count is mixed in from other states, and its weight in the filled states and at the Fermi level depends much on the projection."], "values": {"filled_shells": {"La 5d": {"electrons_per_atom": 2.0, "centre_eV": -2.19, "lower_mark_eV": -5.0, "upper_mark_eV": -0.2}, "La 4f": {"electrons_per_atom": 0.2, "centre_eV": -2.07, "lower_mark_eV": -4.2, "upper_mark_eV": -0.2}, "Pd 4d": {"electrons_per_atom": 9.2, "centre_eV": -3.49, "lower_mark_eV": -4.7, "upper_mark_eV": -2.4}, "Al 3p": {"electrons_per_atom": 2.1, "centre_eV": -2.42, "lower_mark_eV": -4.8, "upper_mark_eV": -0.3}}, "states_at_the_fermi_level_per_eV_per_atom": 0.64, "mean_states_per_eV_per_atom_in_ranges_from_the_fermi_level": {"−1.5 to 0 eV": 0.53, "−0.3 to 0 eV": 0.67, "0 to 0.3 eV": 0.71, "0 to 1.5 eV": 0.85}, "shares_at_the_fermi_level_percent": {"La 5d": 45, "Al 3p": 23, "Pd 4d": 15, "La 4f": 4, "the rest": 13}, "states_at_the_fermi_level_per_eV_per_atom_of_its_element": {"La 5d": 0.86, "La 4f": 0.084, "Pd 4d": 0.21, "Al 3p": 0.65}}, "structure": {"cell": {"a": 10.564, "b": 4.392, "c": 8.818, "beta": 98.43}, "sites": [["La", "2a", 0, 0, 0], ["La", "4i", 0.3789, 0, 0.6167], ["Pd", "4i", 0.0892, 0, 0.6407], ["Pd", "4i", 0.2764, 0, 0.9109], ["Al", "4i", 0.3176, 0, 0.2101]], "relaxed_in": "r²SCAN", "starting_structure": "a calculated one from the Alexandria database"}, "ground_state": {"method": "r²SCAN", "program": "our DFT code", "energy_above_hull_meV_per_atom": 25, "magnetic_order": "none"}, "notes_on_the_results": {"notes": ["Within 1.5 eV of the Fermi level the density of states, per eV and atom and averaged over about 0.1 eV, is highest (1.19) at the upper end of that range. Within 1.5 eV of the Fermi level it is lowest (0.41) at −1.30 eV."]}, "run_times": {"this_property": ["Our DFT code, r²SCAN single point with density of states (9 atoms, 324 k-points, 2,048-point k-mesh for the density of states): 44 s on 16 vCPUs (AMD EPYC)."]}}